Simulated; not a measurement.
{"formula": "SiC", "space_group": "P3m1", "property": "Raman spectrum", "method": {"name": "harmonic modes at Γ, from force constants, Born charges and Raman tensors by perturbation theory in r²SCAN, with Placzek's formula for a powder's areas at 532 nm and 300 K, off resonance", "program": "The DFT code, with our own scripts for the modes, their symmetries and their areas", "known_error": "In our tests on 40 insulators, half of 110 measured Raman lines were met within 1.4%, and nine in ten within 7%; the line of largest area was the one that is measured strongest in 8 of 10 crystals (whose spectra we took from memory), and no efficiency was set against a measured one."}, "notes": ["Strongest means of largest area. Widths aren't calculated, and a narrow line may stand taller.", "Only a few kinds of bond are examined in naming a mode's motion, so it may also stretch others.", "Stability away from Γ wasn't calculated.", "The remaining notes are on the crystal's structure and ground state.", "The gap in r²SCAN is typically 20 to 30% too narrow, by our tests."], "structure": {"cell": {"a": 3.078, "c": 47.85}, "sites": [["Si", "1a", 0, 0, 0], ["Si", "1a", 0, 0, 0.1053], ["Si", "1a", 0, 0, 0.2106], ["Si", "1a", 0, 0, 0.3159], ["Si", "1a", 0, 0, 0.5264], ["Si", "1a", 0, 0, 0.6842], ["Si", "1a", 0, 0, 0.8947], ["Si", "1b", "1/3", "2/3", 0.0527], ["Si", "1b", "1/3", "2/3", 0.2632], ["Si", "1b", "1/3", "2/3", 0.4211], ["Si", "1b", "1/3", "2/3", 0.6316], ["Si", "1b", "1/3", "2/3", 0.7368], ["Si", "1b", "1/3", "2/3", 0.8421], ["Si", "1c", "2/3", "1/3", 0.1579], ["Si", "1c", "2/3", "1/3", 0.3684], ["Si", "1c", "2/3", "1/3", 0.4737], ["Si", "1c", "2/3", "1/3", 0.579], ["Si", "1c", "2/3", "1/3", 0.7895], ["Si", "1c", "2/3", "1/3", 0.9474], ["C", "1a", 0, 0, 0.0395], ["C", "1a", 0, 0, 0.1447], ["C", "1a", 0, 0, 0.25], ["C", "1a", 0, 0, 0.3553], ["C", "1a", 0, 0, 0.5659], ["C", "1a", 0, 0, 0.7238], ["C", "1a", 0, 0, 0.9342], ["C", "1b", "1/3", "2/3", 0.0922], ["C", "1b", "1/3", "2/3", 0.3028], ["C", "1b", "1/3", "2/3", 0.4607], ["C", "1b", "1/3", "2/3", 0.671], ["C", "1b", "1/3", "2/3", 0.7763], ["C", "1b", "1/3", "2/3", 0.8816], ["C", "1c", "2/3", "1/3", 0.1975], ["C", "1c", "2/3", "1/3", 0.4079], ["C", "1c", "2/3", "1/3", 0.5132], ["C", "1c", "2/3", "1/3", 0.6185], ["C", "1c", "2/3", "1/3", 0.8291], ["C", "1c", "2/3", "1/3", 0.987]], "relaxed_in": "r²SCAN", "starting_structure": "a measured one from the Crystallography Open Database"}, "values": {"lines_allowed_by_symmetry": 74, "strongest_line_cm-1": 788, "strongest_line_percent_of_area": 34, "strongest_line_efficiency_1e-9_per_cm_per_sr": 53, "total_efficiency_1e-9_per_cm_per_sr": 150, "lines": [{"frequency_cm-1": 51, "symmetry": "E", "area_percent_of_strongest": "<1", "kinetic_energy_and_motion": "Si 70%, C 30%"}, {"frequency_cm-1": 51, "symmetry": "E", "area_percent_of_strongest": "<1", "kinetic_energy_and_motion": "Si 70%, C 30%"}, {"frequency_cm-1": 93, "symmetry": "A1", "area_percent_of_strongest": "<1", "kinetic_energy_and_motion": "Si 70%, C 30%"}, {"frequency_cm-1": 93, "symmetry": "A1", "area_percent_of_strongest": "<1", "kinetic_energy_and_motion": "Si 70%, C 30%"}, {"frequency_cm-1": 98, "symmetry": "E", "area_percent_of_strongest": "<1", "kinetic_energy_and_motion": "Si 71%, C 29%"}, {"frequency_cm-1": 99, "symmetry": "E", "area_percent_of_strongest": "<1", "kinetic_energy_and_motion": "Si 71%, C 29%"}, {"frequency_cm-1": 142, "symmetry": "E", "area_percent_of_strongest": "<1", "kinetic_energy_and_motion": "Si 71%, C 29%"}, {"frequency_cm-1": 142, "symmetry": "E", "area_percent_of_strongest": "<1", "kinetic_energy_and_motion": "Si 71%, C 29%"}, {"frequency_cm-1": 178, "symmetry": "E", "area_percent_of_strongest": "<1", "kinetic_energy_and_motion": "Si 72%, C 28%"}, {"frequency_cm-1": 182, "symmetry": "E", "area_percent_of_strongest": 9, "kinetic_energy_and_motion": "Si 72%, C 28%"}, {"frequency_cm-1": 184, "symmetry": "A1", "area_percent_of_strongest": "<1", "kinetic_energy_and_motion": "Si 71%, C 29%"}, {"frequency_cm-1": 184, "symmetry": "A1", "area_percent_of_strongest": "<1", "kinetic_energy_and_motion": "Si 71%, C 29%"}, {"frequency_cm-1": 210, "symmetry": "E", "area_percent_of_strongest": "<1", "kinetic_energy_and_motion": "Si 73%, C 27%"}, {"frequency_cm-1": 211, "symmetry": "E", "area_percent_of_strongest": "<1", "kinetic_energy_and_motion": "Si 73%, C 27%"}, {"frequency_cm-1": 234, "symmetry": "E", "area_percent_of_strongest": "<1", "kinetic_energy_and_motion": "Si 73%, C 27%"}, {"frequency_cm-1": 236, "symmetry": "E", "area_percent_of_strongest": "<1", "kinetic_energy_and_motion": "Si 74%, C 26%"}, {"frequency_cm-1": 253, "symmetry": "E", "area_percent_of_strongest": "<1", "kinetic_energy_and_motion": "Si 74%, C 26%"}, {"frequency_cm-1": 253, "symmetry": "E", "area_percent_of_strongest": "<1", "kinetic_energy_and_motion": "Si 74%, C 26%"}, {"frequency_cm-1": 265, "symmetry": "E", "area_percent_of_strongest": 3, "kinetic_energy_and_motion": "Si 74%, C 26%"}, {"frequency_cm-1": 265, "symmetry": "E", "area_percent_of_strongest": 3, "kinetic_energy_and_motion": "Si 75%, C 25%"}, {"frequency_cm-1": 271, "symmetry": "A1", "area_percent_of_strongest": "<1", "kinetic_energy_and_motion": "Si 72%, C 28%"}, {"frequency_cm-1": 271, "symmetry": "E", "area_percent_of_strongest": "<1", "kinetic_energy_and_motion": "Si 75%, C 25%"}, {"frequency_cm-1": 271, "symmetry": "E", "area_percent_of_strongest": "<1", "kinetic_energy_and_motion": "Si 75%, C 25%"}, {"frequency_cm-1": 271, "symmetry": "A1", "area_percent_of_strongest": "<1", "kinetic_energy_and_motion": "Si 72%, C 28%"}, {"frequency_cm-1": 351, "symmetry": "A1", "area_percent_of_strongest": "<1", "kinetic_energy_and_motion": "Si 74%, C 26%"}, {"frequency_cm-1": 354, "symmetry": "A1", "area_percent_of_strongest": "<1", "kinetic_energy_and_motion": "Si 74%, C 26%"}, {"frequency_cm-1": 425, "symmetry": "A1", "area_percent_of_strongest": "<1", "kinetic_energy_and_motion": "Si 77%, C 23%"}, {"frequency_cm-1": 427, "symmetry": "A1", "area_percent_of_strongest": "<1", "kinetic_energy_and_motion": "Si 76%, C 24%"}, {"frequency_cm-1": 491, "symmetry": "A1", "area_percent_of_strongest": "<1", "kinetic_energy_and_motion": "Si 81%, C 19%"}, {"frequency_cm-1": 494, "symmetry": "A1", "area_percent_of_strongest": "<1", "kinetic_energy_and_motion": "Si 80%, C 20%"}, {"frequency_cm-1": 547, "symmetry": "A1", "area_percent_of_strongest": "<1", "kinetic_energy_and_motion": "Si 86%"}, {"frequency_cm-1": 547, "symmetry": "A1", "area_percent_of_strongest": "<1", "kinetic_energy_and_motion": "Si 86%"}, {"frequency_cm-1": 588, "symmetry": "A1", "area_percent_of_strongest": 2, "kinetic_energy_and_motion": "Si 93%"}, {"frequency_cm-1": 589, "symmetry": "A1", "area_percent_of_strongest": "<1", "kinetic_energy_and_motion": "Si 93%"}, {"frequency_cm-1": 612, "symmetry": "A1", "area_percent_of_strongest": "<1", "kinetic_energy_and_motion": "Si 99%"}, {"frequency_cm-1": 612, "symmetry": "A1", "area_percent_of_strongest": "<1", "kinetic_energy_and_motion": "Si 99%"}, {"frequency_cm-1": 769, "symmetry": "E", "area_percent_of_strongest": "<1", "kinetic_energy_and_motion": "C 75%, Si 25%; stretches Si–C"}, {"frequency_cm-1": 769, "symmetry": "E", "area_percent_of_strongest": "<1", "kinetic_energy_and_motion": "C 75%, Si 25%; stretches Si–C"}, {"frequency_cm-1": 770, "symmetry": "E", "area_percent_of_strongest": "<1", "kinetic_energy_and_motion": "C 74%, Si 26%; stretches Si–C"}, {"frequency_cm-1": 771, "symmetry": "E", "area_percent_of_strongest": 4, "kinetic_energy_and_motion": "C 74%, Si 26%; stretches Si–C"}, {"frequency_cm-1": 773, "symmetry": "E", "area_percent_of_strongest": "<1", "kinetic_energy_and_motion": "C 74%, Si 26%; stretches Si–C"}, {"frequency_cm-1": 773, "symmetry": "E", "area_percent_of_strongest": 24, "kinetic_energy_and_motion": "C 74%, Si 26%; stretches Si–C"}, {"frequency_cm-1": 775, "symmetry": "E", "area_percent_of_strongest": "<1", "kinetic_energy_and_motion": "C 73%, Si 27%; stretches Si–C"}, {"frequency_cm-1": 777, "symmetry": "E", "area_percent_of_strongest": 17, "kinetic_energy_and_motion": "C 73%, Si 27%; stretches Si–C"}, {"frequency_cm-1": 784, "symmetry": "E", "area_percent_of_strongest": 2, "kinetic_energy_and_motion": "C 73%, Si 27%; stretches Si–C"}, {"frequency_cm-1": 785, "symmetry": "E", "area_percent_of_strongest": "<1", "kinetic_energy_and_motion": "C 73%, Si 27%; stretches Si–C"}, {"frequency_cm-1": 787, "symmetry": "E", "area_percent_of_strongest": 56, "kinetic_energy_and_motion": "C 72%, Si 28%; stretches Si–C"}, {"frequency_cm-1": 788, "symmetry": "A1", "area_percent_of_strongest": 100, "kinetic_energy_and_motion": "C 70%, Si 30%; stretches Si–C"}, {"frequency_cm-1": 789, "symmetry": "E", "area_percent_of_strongest": 3, "kinetic_energy_and_motion": "C 72%, Si 28%; stretches Si–C"}, {"frequency_cm-1": 793, "symmetry": "E", "area_percent_of_strongest": "<1", "kinetic_energy_and_motion": "C 72%, Si 28%; stretches Si–C"}, {"frequency_cm-1": 793, "symmetry": "E", "area_percent_of_strongest": 3, "kinetic_energy_and_motion": "C 72%, Si 28%; stretches Si–C"}, {"frequency_cm-1": 797, "symmetry": "E", "area_percent_of_strongest": "<1", "kinetic_energy_and_motion": "C 71%, Si 29%; stretches Si–C"}, {"frequency_cm-1": 797, "symmetry": "E", "area_percent_of_strongest": 2, "kinetic_energy_and_motion": "C 71%, Si 29%; stretches Si–C"}, {"frequency_cm-1": 799, "symmetry": "E", "area_percent_of_strongest": 2, "kinetic_energy_and_motion": "C 70%, Si 30%; stretches Si–C"}, {"frequency_cm-1": 800, "symmetry": "E", "area_percent_of_strongest": "<1", "kinetic_energy_and_motion": "C 70%, Si 30%; stretches Si–C"}, {"frequency_cm-1": 800, "symmetry": "E", "area_percent_of_strongest": 55, "kinetic_energy_and_motion": "C 70%, Si 30%; stretches Si–C"}, {"frequency_cm-1": 846, "symmetry": "A1", "area_percent_of_strongest": "<1", "kinetic_energy_and_motion": "C 99%; stretches Si–C"}, {"frequency_cm-1": 847, "symmetry": "A1", "area_percent_of_strongest": "<1", "kinetic_energy_and_motion": "C 99%; stretches Si–C"}, {"frequency_cm-1": 859, "symmetry": "A1", "area_percent_of_strongest": "<1", "kinetic_energy_and_motion": "C 93%; stretches Si–C"}, {"frequency_cm-1": 859, "symmetry": "A1", "area_percent_of_strongest": 1, "kinetic_energy_and_motion": "C 93%; stretches Si–C"}, {"frequency_cm-1": 878, "symmetry": "A1", "area_percent_of_strongest": "<1", "kinetic_energy_and_motion": "C 86%; stretches Si–C"}, {"frequency_cm-1": 878, "symmetry": "A1", "area_percent_of_strongest": "<1", "kinetic_energy_and_motion": "C 86%; stretches Si–C"}, {"frequency_cm-1": 899, "symmetry": "A1", "area_percent_of_strongest": "<1", "kinetic_energy_and_motion": "C 80%, Si 20%; stretches Si–C"}, {"frequency_cm-1": 901, "symmetry": "A1", "area_percent_of_strongest": "<1", "kinetic_energy_and_motion": "C 80%, Si 20%; stretches Si–C"}, {"frequency_cm-1": 920, "symmetry": "A1", "area_percent_of_strongest": "<1", "kinetic_energy_and_motion": "C 77%, Si 23%; stretches Si–C"}, {"frequency_cm-1": 922, "symmetry": "A1", "area_percent_of_strongest": "<1", "kinetic_energy_and_motion": "C 77%, Si 23%; stretches Si–C"}, {"frequency_cm-1": 936, "symmetry": "A1", "area_percent_of_strongest": "<1", "kinetic_energy_and_motion": "C 74%, Si 26%; stretches Si–C"}, {"frequency_cm-1": 941, "symmetry": "A1", "area_percent_of_strongest": "<1", "kinetic_energy_and_motion": "C 74%, Si 26%; stretches Si–C"}, {"frequency_cm-1": 953, "symmetry": "A1", "area_percent_of_strongest": "<1", "kinetic_energy_and_motion": "C 72%, Si 28%; stretches Si–C"}, {"frequency_cm-1": 954, "symmetry": "A1", "area_percent_of_strongest": "<1", "kinetic_energy_and_motion": "C 72%, Si 28%; stretches Si–C"}, {"frequency_cm-1": 963, "symmetry": "A1", "area_percent_of_strongest": "<1", "kinetic_energy_and_motion": "C 71%, Si 29%; stretches Si–C"}, {"frequency_cm-1": 965, "symmetry": "A1", "area_percent_of_strongest": "<1", "kinetic_energy_and_motion": "C 71%, Si 29%; stretches Si–C"}, {"frequency_cm-1": 970, "symmetry": "A1", "area_percent_of_strongest": "<1", "kinetic_energy_and_motion": "C 70%, Si 30%; stretches Si–C"}, {"frequency_cm-1": 970, "symmetry": "A1", "area_percent_of_strongest": "<1", "kinetic_energy_and_motion": "C 70%, Si 30%; stretches Si–C"}], "optical_modes_by_where_symmetry_allows_them": {"Raman and infrared": "37A1 + 37E"}, "mean_electronic_permittivity": 6.62}, "measured": ["Measured on SiC (phase not stated): electronic permittivity 6.7 (table mostly at 300 K).", "Measured on SiC (3C, F-43m): electronic permittivity 6.52 (index squared extrapolated to zero photon energy, refractive index extrapolation).", "Measured on SiC (3C, F-43m): electronic permittivity 6.5."], "ground_state": {"method": "r²SCAN", "program": "dft", "energy_above_hull_meV_per_atom": 0, "magnetic_order": "none"}, "notes_on_the_results": {"notes": ["A spectrum might not resolve the strongest and the lines at 787.2 and 789.4 cm⁻¹. As one line, they would have an efficiency of 83.3 × 10⁻⁹ per cm and steradian, but only vibrations that symmetry makes equal count as one line here.", "In the vibration at 788 cm⁻¹, with the largest move of an atom taken as 0.1 Å, the first-order changes of length include −0.05 to +0.14 Å for Si–C (1.88 to 1.89 Å long).", "For the three strongest lines, the sites with at least 15% of the kinetic energy are: none in the A1 line at 788 cm⁻¹; C17 (16%) in the E line at 787 cm⁻¹; none in the E line at 800 cm⁻¹. An element's sites are numbered in the structure's order.", "Polar modes are given at their transverse frequencies, with only the Raman area that is scattered within about 15 cm⁻¹ of those. Their longitudinal and oblique waves scatter at other frequencies, up to 978 cm⁻¹, and are left out of the lines, the total and the shares."]}, "run_times": {"this_property": ["r²SCAN DFPT Γ-point phonons, permittivity and Born charges with their ground state (38 atoms, 64 k-points, further k-points of its own for the field's response): 2.7 min on 16 vCPUs (AMD EPYC).", "r²SCAN DFPT Raman tensors and χ⁽²⁾ with their ground state (38 atoms, 25 k-points, 169-point k-mesh for the density and further k-points of its own for the field's response): 3.3 min on 16 vCPUs (AMD EPYC).", "Together these used 97 vCPU-minutes."]}}